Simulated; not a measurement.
{"formula": "Na6TiCl8", "space_group": "R-3m", "property": "orbital make-up of the electronic states", "method": {"name": "r²SCAN+U (U = 1.4 eV on Ti), with Löwdin's projections of the states", "program": "our DFT code", "known_error": "In our tests on eleven compounds of Cr to Ni, VASP's U, which acts on other orbitals than our DFT code's, gave the d states 1 to 9 points more of the valence edge, in one made the lowest empty state another band's, and moved the d states' centre up by up to 0.4 eV and the anion's p down by up to 0.6 in the five where those were compared, while another choice of orbitals often changes a share by 10 to 60% of itself."}, "notes": ["Our DFT code projects the states on free atoms' orbitals, made orthogonal by Löwdin's method, and our own script averages over energy, so counts and shares are approximate.", "A shell's centre is the mean energy of the middle 80% of its filled states, over all its element's atoms, and its marks are the means around their 10% and 90% points. Its count includes its share of the bonds, so a formally empty shell has one too.", "Energies are from the valence-band top, and states are counted down to −17 eV. A shell may have gaps between its marks, so its centre is a mean and needn't be a level. Weight in a distant band can pull a mark far out, and the centre too.", "The U lowers the filled states of the shell that it acts on and raises the empty ones, so these figures depend on its size.", "The shares of the highest filled and the lowest empty state are means over any states that are degenerate with them. Those within 0.3 eV can differ, since a flatter band nearby can outweigh that state.", "The rest of the states lies in shells that aren't named, such as most elements' outer s, or in no orbital, as between the atoms. Most metals' empty p shells aren't projected on, so their neighbours' counts and shares take in part of that weight.", "The remaining notes are on the crystal's structure and ground state.", "In our tests on five chlorides and bromides, the gap in r²SCAN with a U was up to 1.5 eV too narrow.", "r²SCAN+U can choose the wrong magnetic order, or give one to a crystal that really has none.", "With a U, an order of the d orbitals can distort a crystal far more than it really does."], "caution": "The crystal's structure or ground state is in some doubt; see the notes after the results.", "structure": {"cell": {"a": 7.917, "c": 19.305}, "sites": [["Na", "9d", 0.5, 0, 0.5], ["Na", "9e", 0.5, 0, 0], ["Ti", "3a", 0, 0, 0], ["Cl", "6c", 0, 0, 0.2499], ["Cl", "18h", 0.1544, 0.8456, 0.077]], "relaxed_in": "r²SCAN+U (U = 1.4 eV on Ti)", "starting_structure": "a calculated one, made by putting other elements into a structure from the Materials Project or the Crystallography Open Database and relaxing it with the learned potential PET-OMat"}, "values": {"filled_shells": {"Ti 3d": {"electrons_per_atom": 2.6, "centre_eV": -1.22, "lower_mark_eV": -5.6, "upper_mark_eV": 0.0}, "Cl 3p": {"electrons_per_atom": 5.7, "centre_eV": -4.11, "lower_mark_eV": -5.0, "upper_mark_eV": -3.5}}, "shares_within_0.3_eV_of_the_valence_band_top_percent": {"Ti 3d": 89, "Cl 3p": 9, "the rest": 2}, "shares_within_0.3_eV_of_the_conduction_band_bottom_percent": {"Ti 3d": 92, "Cl 3p": 4, "the rest": 4}, "shares_of_the_highest_filled_state_percent": {"Ti 3d": 88, "Cl 3p": 11, "the rest": 1}, "shares_of_the_lowest_empty_state_percent": {"Ti 3d": 91, "Cl 3p": 3, "the rest": 6}, "other_spins_edge_below_the_valence_band_top_eV": 3.25, "other_spins_edge_above_the_conduction_band_bottom_eV": 0.68, "top_and_bottom_have_opposite_spins": false}, "ground_state": {"method": "r²SCAN+U", "program": "our DFT code", "energy_above_hull_meV_per_atom": 0, "magnetic_order": "ferromagnetic", "kind_of_order_is_decided_in_this_method": false}, "notes_on_the_results": {"notes": ["The remaining notes are on the crystal's structure and ground state.", "The crystal's structure is within 0.1 Å of space group Fm-3m.", "The crystal's relaxation began in space group Fm-3m with 15 atoms in the primitive cell, and didn't keep that symmetry.", "The magnetic order is undecided, since the lowest states are too close to rank with confidence. The spins lie 7.9 Å or more apart and hardly couple, so they would be paramagnetic at all but the lowest temperatures.", "The gap depends on the order: in r²SCAN+U and on the same k-points, another state, with opposed spins and no net moment, has a gap that is 0.07 eV wider.", "The electrons with a U may settle in several states, and this is the lowest that a search found in this cell."]}, "run_times": {"this_property": ["Our DFT code, r²SCAN+U single point with density of states (15 atoms, 4×4×4 k-mesh, 9×9×9 k-mesh for the density of states, spin-polarised): 79 s on 16 vCPUs (Intel Xeon)."]}}